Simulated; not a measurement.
{"formula": "SrZn2In", "space_group": "Pmma", "property": "orbital make-up of the electronic states", "method": {"name": "r²SCAN, with Löwdin's projections of the states", "program": "our DFT code", "known_error": "In our tests on 61 crystals, our DFT code and VASP agreed within 0.05 eV on a centre and 1 point on a share nine times in ten, but another choice of orbitals often changes a share by 10 to 60% of itself, and typically moves a centre by 0.1 eV, or by 0.3 for an early metal's d and 0.7 for a metal's p."}, "notes": ["Our DFT code projects the states on free atoms' orbitals, made orthogonal by Löwdin's method, and our own script averages over energy, so counts and shares are approximate.", "A shell's centre is the mean energy of the middle 80% of its filled states, over all its element's atoms, and its marks are the means around their 10% and 90% points. Its count includes its share of the bonds, so a formally empty shell has one too.", "In our tests against measurement (in arXiv:1505.05245 and arXiv:2007.11150), r²SCAN put the d states of Zn and Cd 1.6 to 3.2 eV too high.", "Energies are from the Fermi level, and states are counted down to −17 eV. A shell may have gaps between its marks, so its centre is a mean and needn't be a level. Weight in a distant band can pull a mark far out, and the centre too.", "Densities of states are of both spins, and are converged to about 5%, except beside narrow peaks and in dips. Those at the Fermi level are averaged over about 0.1 eV, so beside a steep edge they take in its tail.", "The rest of the states lies in shells that aren't named, such as most elements' outer s, or in no orbital, as between the atoms. Most metals' empty p shells aren't projected on, so their neighbours' counts and shares take in part of that weight.", "The empty d shell of Sr is projected on for the shares, and not for the counts.", "The d shell of Sr is wide enough to take in part of the neighbours' states, so its weight at the Fermi level can be too high.", "These states are calculated without spin–orbit coupling, which would split In 5p."], "values": {"filled_shells": {"Zn 3d": {"electrons_per_atom": 10.0, "centre_eV": -7.61, "lower_mark_eV": -8.1, "upper_mark_eV": -7.2}, "In 5s": {"electrons_per_atom": 1.6, "centre_eV": -5.31, "lower_mark_eV": -8.0, "upper_mark_eV": -2.3}, "In 5p": {"electrons_per_atom": 3.0, "centre_eV": -1.97, "lower_mark_eV": -5.6, "upper_mark_eV": -0.4}}, "states_at_the_fermi_level_per_eV_per_atom": 0.42, "mean_states_per_eV_per_atom_in_ranges_from_the_fermi_level": {"−1.5 to 0 eV": 0.45, "−0.3 to 0 eV": 0.4, "0 to 0.3 eV": 0.39, "0 to 1.5 eV": 0.36}, "shares_at_the_fermi_level_percent": {"In 5p": 38, "Sr 4d": 32, "In 5s": 3, "Zn 3d": 1, "the rest": 25}, "states_at_the_fermi_level_per_eV_per_atom_of_its_element": {"Sr 4d": 0.54, "Zn 3d": 0.009, "In 5s": 0.051, "In 5p": 0.65}}, "structure": {"cell": {"a": 5.526, "b": 4.257, "c": 7.87}, "sites": [["Sr", "2e", 0.25, 0, 0.3159], ["Zn", "2b", 0, 0.5, 0], ["Zn", "2e", 0.25, 0, 0.9108], ["In", "2f", 0.25, 0.5, 0.6714]], "relaxed_in": "r²SCAN", "starting_structure": "a calculated one from the Alexandria database"}, "ground_state": {"method": "r²SCAN", "program": "our DFT code", "energy_above_hull_meV_per_atom": 47, "magnetic_order": "none"}, "notes_on_the_results": {"notes": ["Within 1.5 eV of the Fermi level the density of states, per eV and atom and averaged over about 0.1 eV, is highest (0.54) at −1.05 eV. It stays above half of that from −2.33 to +0.47 eV, which reaches beyond those 1.5 eV. Within 1.5 eV of the Fermi level it is lowest (0.26) at +0.55 eV."]}, "run_times": {"this_property": ["Our DFT code, r²SCAN single point with density of states, 2 runs (8 atoms, 280 k-points, 1,728-point k-mesh for the density of states): 24 to 25 s each on 16 vCPUs (AMD EPYC).", "Of these, the runs added for the analysis of the shells (methods run: r²SCAN) used 6.4 vCPU-minutes.", "Of these, the runs added for the analysis of the Fermi level (methods run: r²SCAN) used 6.7 vCPU-minutes.", "A calculation may also rest on runs that weren't added for it."]}}